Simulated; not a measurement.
{"formula": "ZrAuAl", "space_group": "P-6m2", "property": "Mössbauer parameters", "of": {"nucleus": "197Au"}, "method": {"name": "r²SCAN", "program": "dft", "known_error": "Those of linear gold(I) were 11 to 38% too small, and those of square-planar gold(III) up to 1.9 mm/s off, most of all where the measured one is near zero."}, "notes": ["Spin–orbit coupling is left out, which can move the gradients at and beside Au. In our tests it moved some heavy elements' by next to nothing, and Bi's in Bi₂Se₃ by over half.", "The line was fitted to shifts from −1.47 to +2.45 mm/s, so one outside that range may be further off."], "caution": "The crystal's structure or ground state is in some doubt; see the notes after the results.", "values": {"sites": {"Au": {"isomer_shift_mm_per_s": null, "quadrupole_splitting_mm_per_s": 3.42, "Vzz_1e21_V_per_m2": 32.2, "asymmetry": 0, "Vzz_axis": "along c"}}}, "structure": {"cell": {"a": 4.425, "c": 3.266}, "sites": [["Zr", "1a", 0, 0, 0], ["Au", "1d", "1/3", "2/3", 0.5], ["Al", "1f", "2/3", "1/3", 0.5]], "relaxed_in": "r²SCAN", "starting_structure": "a calculated one from the Open Quantum Materials Database"}, "ground_state": {"method": "r²SCAN", "program": "dft", "energy_above_hull_meV_per_atom": 8, "magnetic_order": "none"}, "notes_on_the_results": {"notes": ["The parameters are for atoms at rest. Velocities are for the γ ray of 77.3 keV. The splitting has the sign of eQVzz, for the ground level's tabulated quadrupole moment Q of +547 mb (Stone, IAEA, INDC(NDS)-0833, 2021).", "At Au the isomer shift comes out as +4.55 mm/s.", "By Löwdin's projections in the DFT code, Au's d orbitals hold 9.52 electrons, and dxy + dx²−y² − (dxz + dyz)/2 − dz² is −0.10, with z along the axis of Vzz. These counts move charge from anions to cations, so they compare only between sites with like neighbours, and to about 0.03 electron. A positive imbalance makes Vzz more positive, but uneven p orbitals, which aren't counted, often outweigh it.", "The isomer shift is against a source in Pt, from the density at the nucleus by a straight line that is fitted to the measured shifts of 12 sites. It misses those by nearly a fifth of their range, so the shift isn't given as a value.", "The remaining notes are on the crystal's structure and ground state.", "The crystal lies 8 meV per atom above another structure of this formula, one from Alexandria in space group Pnma."]}, "run_times": {"this_property": ["r²SCAN single point with electric field gradients (3 atoms, 21,250 k-points): 62 s on 4 vCPUs (Intel Xeon).", "r²SCAN single point with electric field gradients on a coarser k-mesh as a check (3 atoms, 9,025 k-points): 12 s on 4 vCPUs (Intel Xeon).", "r²SCAN single point (3 atoms, 4,500 k-points): 22 s on 4 vCPUs (Intel Xeon).", "Together these used 6.4 vCPU-minutes."]}}